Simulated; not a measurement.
{"fragment": "CH3CNCH3", "formula": "C3H6N", "face": "NiAl(100)", "about": "Part of a network of reactions for the thermal atomic layer deposition of NiAl on itself. The slab was cut from the crystal at rev-vdW-DF2's lattice (a = 2.881 Å), and is 8.6 Å thick, with its lowest 57% of atoms held and Al outermost. In rev-vdW-DF2 its surface energy is 26% above that of the lowest face that was tried, (110), at chemical potentials midway between those of the film's equilibria with its two neighbouring solids. In rev-vdW-DF2's tests of this slab with Cl, CO and an adatom, a finer k-mesh than the energies' moved an energy of adsorption by up to 0.02 eV (1.4%), a wider cell (where the site was the same) by 0.007 eV (0.4%), and more held layers by 0.03 eV (1.9%), where the percentages are of those energies' mean size.", "method": "Plane-wave PAW DFT. rev-vdW-DF2 made the structures and vibrations, from starts that learned potentials proposed, and r²SCAN+rVV10, optB88-vdW and RPBE are single points on those structures. optB88-vdW is close kin to rev-vdW-DF2, so their agreement shows little, and RPBE has no dispersion, so it binds large fragments too weakly. A star marks what is adsorbed. Each fragment is alone in its cell on a clean face, where a film that grows is crowded and rough. Energies are electronic, with no zero-point energy unless they say so. The slab is Al48Ni36, with its lowest 48 atoms held, in a cell of 1.00 nm² by 25 Å, with a dipole correction. Its k-mesh is 2×2 shifted for structures and 3×3 shifted for energies, which are extrapolated from a Gaussian smearing of 0.2 eV. Each energy had a search for lower electronic states. rev-vdW-DF2's also tested for a magnet, and the other methods have spin only where it found one. Free molecules and solids were relaxed in rev-vdW-DF2 too, in cells and meshes of their own, and each method has one cutoff for them and the slab. Atoms count as bonded within 1.22 times the sum of their covalent radii plus 0.1 Å, and hollows of different stacking aren't told apart. Wavenumbers are with the slab held still, so by the reduced mass the stretch of a bond to one of its atoms is too low, by up to about half where that atom is much the lighter.", "search": "The learned potential PET-MAD relaxed 112 starts, which were made by docking it at random sites. It then tried 64 changes to the lowest. Another learned potential relaxed 144 more starts. DFT relaxed 2 of the proposed structures.", "known_errors": ["Against 9 binding energies of H, O and small molecules on Ru, Rh and Ir, derived from measurements, the mean absolute error was 0.33 eV (29% of the mean size) in rev-vdW-DF2, 0.49 (43%) in r²SCAN+rVV10, 0.33 (29%) in optB88-vdW and 0.29 (25%) in RPBE. In rev-vdW-DF2, all of them were too strong. RPBE's error is mostly that of NH₃ and two alkanes, which it binds too weakly or not at all. In rev-vdW-DF2, 7 differences between them of over 0.2 eV (0.61 on average) were 25% off, and 100% had the right sign. So rev-vdW-DF2 missed our pass mark (0.2 eV and 25%, with differences under 50% off and 85% right in sign). Trends between faces are barely tested. No measured case had a halogen, a precursor or a large ligand, or was on Mo or a compound.", "A random 75 early fragments were searched again, about three times as hard and from another seed. In rev-vdW-DF2 that found a state over 0.1 eV lower (3% of a mean formation energy) in 6 of them, by at most 0.8 eV. The larger ones among them had had about 50 to 65 starts on PET-MAD, where later ones have 112."], "formation_energy_eV": {"reaction": "3 CH4(g) + NH3(g) → CH3CNCH3* + 4.5 H2(g)", "rev-vdW-DF2": 1.33, "r²SCAN+rVV10": 1.69, "optB88-vdW": 1.17, "RPBE": 2.66, "range": "1.49 eV, 87% of their mean size (0.52 eV without RPBE)", "signs": "agree"}, "in_rev-vdW-DF2": {"bonded": "C to 2 Al; N to 2 Al", "bonds_to_the_slab_Å": {"C5–Al(s)": [2.07, 2.07], "N6–Al(s)": [2.0, 2.0]}, "own_bonds_Å": {"C1–C5": 1.52, "C5–N6": 1.55, "N6–C7": 1.48}, "bader_charge_e": -2.13, "bader_charges_e": {"C1": 0.03, "C5": -0.95, "N6": -1.48, "C7": 0.3}, "work_function_eV": {"clean": 4.22, "with_it": 3.87}, "largest_move_of_a_slab_atom_Å": 0.29, "wavenumbers_cm-1": "97 139 149 242 289 296 320 351 351 469 563 671 987 1002 1024 1063 1098 1148 1348 1391 1413 1436 1441 1458 2894 2916 2936 2970 2977 2984", "poses_and_their_eV_above_it_on_the_structures_mesh": [["C to 2 Al; N to 2 Al", 0.0], ["C to 1 Al; N to 1 Al", 0.17]], "structure_Å": "C1 0.00 0.00 2.84; H2 -0.58 0.73 3.43; H3 0.90 -0.26 3.43; H4 -0.61 -0.91 2.77; C5 0.32 0.48 1.44; N6 1.18 1.77 1.38; C7 1.57 2.35 2.68; H8 0.69 2.65 3.27; H9 2.17 3.26 2.49; H10 2.18 1.66 3.27; Al(s) -1.22 0.62 0.05; Al(s) 1.04 -0.88 0.05; Al(s) 0.37 2.97 0.00; Al(s) 2.60 1.49 -0.01"}, "run_times": ["a search for a fragment's poses with the learned potential PET-MAD (94 atoms): 524 s on 16 vCPUs (AMD EPYC).", "relaxations with a learned potential, and not DFT (94 atoms): 19 s on one shared H100.", "rev-vdW-DF2 relaxation of a slab, 3 runs (84 to 94 atoms): 53 to 138 s each on 16 vCPUs (AMD EPYC, Intel Xeon).", "rev-vdW-DF2 single point on a slab, with a search for lower electronic states, 3 runs (84 to 94 atoms): 25 to 516 s each on 16 vCPUs (AMD EPYC, Intel Xeon).", "r²SCAN+rVV10 single point on a slab, with a search for lower electronic states, 2 runs (84 to 94 atoms): 210 to 214 s each on 16 vCPUs (Intel Xeon).", "optB88-vdW single point on a slab, with a search for lower electronic states, 2 runs (84 to 94 atoms): 37 to 42 s each on 16 vCPUs (AMD EPYC).", "RPBE single point on a slab, with a search for lower electronic states, 2 runs (84 to 94 atoms): 37 to 58 s each on 16 vCPUs (AMD EPYC, Intel Xeon).", "rev-vdW-DF2 force constants of an adsorbate by finite differences in the DFT code, 2 runs (94 atoms): 359 to 378 s each on 16 vCPUs (AMD EPYC)."]}